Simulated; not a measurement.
{"formula": "B3S3Br3", "space_group": "P2_1/c", "property": "Bader charges", "method": {"name": "r²SCAN+rVV10, with Bader's analysis of the density", "program": "our DFT code", "known_error": "In our tests on over 100 crystals, our DFT code's and VASP's mean charges of an element differed by 0.01 e in the median, and by about 0.3 e at most, in perchlorates, where our DFT code's match a calculation with all the electrons."}, "notes": ["A Bader charge is not an oxidation state: in a salt it's usually smaller, and in an alloy it also counts how the atoms share the space.", "Our own script averages the atoms' charges, and gives any maximum of the density on a bond between two like atoms of a non-metal or metalloid to those atoms.", "The remaining notes are on the crystal's structure and ground state.", "In a crystal of molecules, the gap in r²SCAN+rVV10 was typically 35 to 45% narrower than by G₀W₀ in our tests."], "structure": {"cell": {"a": 13.724, "b": 4.012, "c": 17.821, "beta": 115.58}, "sites": [["B", "4e", 0.1215, 0.2098, 0.1664], ["B", "4e", 0.2612, 0.0294, 0.5941], ["B", "4e", 0.3345, 0.0218, 0.7746], ["S", "4e", 0.132, 0.2157, 0.5707], ["S", "4e", 0.2155, 0.2171, 0.7731], ["S", "4e", 0.3704, 0.588, 0.1919], ["Br", "4e", 0.012, 0.508, 0.3477], ["Br", "4e", 0.2869, 0.5596, -0.0017], ["Br", "4e", 0.4429, 0.5834, 0.3841]], "relaxed_in": "r²SCAN+rVV10", "starting_structure": "a measured one from the Crystallography Open Database"}, "values": {"mean_charges_e": {"B": 1.77, "S": -1.2, "Br": -0.57}, "mean_basin_volumes_Å3": {"B": 4.4, "S": 31.0, "Br": 38.3}}, "ground_state": {"method": "r²SCAN+rVV10", "program": "our DFT code", "energy_above_hull_meV_per_atom": 0, "magnetic_order": "none"}, "notes_on_the_results": {"notes": ["The remaining notes are on the crystal's structure and ground state.", "Its volume ends 6% smaller than in the measured structure from which it began. The calculation leaves out thermal and zero-point expansion."]}, "run_times": {"this_property": ["Our DFT code, r²SCAN+rVV10 single point with Bader charges (36 atoms, 56 k-points): 41 s on 16 vCPUs (AMD EPYC)."]}}